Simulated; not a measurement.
{"formula": "C14H10O6S", "space_group": "P2_1/m", "property": "effective masses", "method": {"name": "r²SCAN+rVV10 without spin–orbit coupling or phonons, as the bare bands' conductivity masses, averaged over each edge's carriers at 300 K", "program": "The DFT code and BoltzTraP2 26.3.1", "known_error": "We have no test on crystals of molecules, whose masses depend strongly on the functional, and whose real carriers often hop as small polarons."}, "notes": ["A carrier's mass is the harmonic mean over directions.", "The distance to the next band is the least at one k-point, among the states within 0.1 eV of the edge.", "Coordinates of k are in the reciprocal axes of the conventional cell.", "The remaining notes are on the crystal's structure and ground state.", "In a crystal of molecules, the gap in r²SCAN+rVV10 was typically 35 to 45% narrower than by G₀W₀ in our tests."], "caution": "The crystal's structure or ground state is in some doubt; see the notes after the results.", "values": {"electron_mass_mₑ": 1.2, "electron_masses_by_direction_mₑ": {"along b": 0.52, "at 6° from a": 2.7, "at 6° from the normal to the ab plane": 7.3}, "electron_density_of_states_mass_mₑ": 2.0, "effective_density_of_conduction_states_at_300_K_per_cm3": 7.3e+19, "conduction_bottom_at": "zone-boundary point k = (0, 0, 0.5)", "distance_to_the_next_conduction_band_eV": 0.12, "hole_mass_mₑ": 1.8, "hole_masses_by_direction_mₑ": {"along b": 1.1, "along a": 1.4, "normal to the ab plane": 13}, "hole_density_of_states_mass_mₑ": 2.5, "effective_density_of_valence_states_at_300_K_per_cm3": 1e+20, "valence_top_at": "zone-boundary point k = (0.5, 0, −0.5)", "distance_to_the_next_valence_band_eV": 0.0}, "structure": {"cell": {"a": 4.847, "b": 22.809, "c": 5.596, "beta": 108.11}, "sites": [["C", "4f", 0.0245, 0.0984, 0.0905], ["C", "4f", 0.0664, 0.124, 0.3255], ["C", "4f", 0.1096, 0.6699, 0.6489], ["C", "4f", 0.2017, 0.6169, 0.1181], ["C", "4f", 0.228, 0.0533, 0.0546], ["C", "4f", 0.3283, 0.689, 0.8604], ["C", "4f", 0.3779, 0.6629, 0.0945], ["H", "4f", 0.0758, 0.6912, 0.4689], ["H", "4f", 0.2335, 0.5955, 0.2977], ["H", "4f", 0.2369, 0.1077, 0.4863], ["H", "4f", 0.4204, 0.5119, 0.7854], ["H", "4f", 0.5467, 0.6799, 0.2552], ["O", "2e", 0.1966, 0.25, 0.9544], ["O", "2e", 0.441, 0.25, 0.421], ["O", "4f", 0.1965, 0.0312, 0.8464], ["O", "4f", 0.4427, 0.0407, 0.2569], ["S", "2e", 0.4576, 0.25, 0.1676]], "relaxed_in": "r²SCAN+rVV10", "starting_structure": "a measured one from the Crystallography Open Database"}, "ground_state": {"method": "r²SCAN+rVV10", "program": "dft", "energy_above_hull_meV_per_atom": 209, "magnetic_order": "none"}, "notes_on_the_results": {"notes": ["The interpolation failed our checks on a uniform k-mesh of 88 points, so these masses are from one of 264, with any finer points near the band edges.", "The remaining notes are on the crystal's structure and ground state.", "The crystal's relaxation moved far from the starting structure.", "Its volume ends 7% smaller than in the measured structure from which it began. The calculation leaves out thermal and zero-point expansion."]}, "run_times": {"this_property": ["r²SCAN+rVV10 single point with band energies, 14 runs (62 atoms, 20 k-points): from 12 s (bands at 1 k-point) to 2.2 min (bands at 750 k-points) on 16 vCPUs, summing to 14 min.", "BoltzTraP2, band interpolation and Boltzmann transport (62 atoms, 8 bands, 772 irreducible k-points): 14 s on 4 vCPUs (Intel Xeon).", "BoltzTraP2, band interpolation and Boltzmann transport (62 atoms, 8 bands, 2,148 irreducible k-points): 78 s on 32 vCPUs (AMD EPYC).", "Together these used 4.3 vCPU-hours."]}}